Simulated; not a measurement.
{"film": "amorphous InGaZnO₄ of low density (5.53 g/cm³)", "defect": "one added H", "method": "Plane-wave PAW DFT in VASP 6.6.1, with the potentials In_d, Ga_d_GW, Zn, O and H, at 450 eV, in a periodic amorphous cell of about 72 metal atoms, made self-consistent at the one k-point (¼, ¼, ¼). Each run begins with a rough one in PBEsol, which in a charged cell gives a BRMIX warning, as it starts from neutral atoms. Every run is a single point at a structure that r²SCAN relaxed in our DFT code, in a cell that a learned potential had quenched. A defect's structure is a minimum from a search about one site. It needn't be the lowest there, nor its charge the stable one. The cell has one defect for about 100 O, and a uniform background cancels any charge. Its O are matched to the perfect film's by the least movement, which also names any vacant site, and a distance from the defect is from the nearest of that site and its H. r²SCAN and LAK are meta-GGAs, and HSE06 is a screened hybrid. A shift is a core electron's binding energy, as XPS sees it, less its element's mean in the perfect cell. An initial-state shift has no hole, and is that of the depth of r²SCAN's 1s level, for the metals too. A shift with the hole comes from the cost in total energy of taking an electron from one atom's O 1s, In 3d, Ga 2p or Zn 2p shell and out of the cell, while the valence electrons relax, without spin, and the atoms and the other core electrons are held. That cost less the 1s level's depth is set against its mean over eight O, or two atoms of that metal, drawn at random from the perfect cell, and the difference is added to the initial-state shift. A defect's cell is aligned with the perfect one on the levels of the half of the atoms that lie furthest from the defect. The atoms described are any hydroxyl's O, the nearest metal to any H on metal and, where electrons are trapped, the nearby metal or pair of metals whose spheres gain most s electrons in r²SCAN. Beside an H, those must also match the metals that hold the electrons in our DFT code. If that leaves no O or no metal, the most changed one is added, which is that within 4 Å whose 1s level the defect moves most, up or down. In, Ga and Zn count as bonded to O within 2.65, 2.35 and 2.5 Å, and to H within 2.45, 2.2 and 2.25, and H to O within 1.3.", "film's_making": "The film is modelled by 8 cubic, periodic and stoichiometric cells of 168 atoms, with no surface and no hydrogen of their own. A learned potential cooled each from a melt, at 10 K/ps from 1,900 to 700 K, in a swollen box that it then released, which left it less dense, with wider voids. r²SCAN relaxed the cells to zero pressure, though a cube keeps a shear stress of about 1 GPa, and aged them: it put a vacancy (neutral, and +2) or a proton at each O, or a hydride beside each metal atom, relaxed, undid that and relaxed again, and kept any form that was over 0.04 eV lower with no O–O or metal–metal bond. A wider search can still find lower ones. A sputtered or ALD film isn't made so, and its structure may differ.", "known_errors": "An initial-state shift can have the wrong sign beside a defect: in our first 450 or so defects, r²SCAN's hole added 0.4 to 1.0 eV at a hydroxyl, and took 0.3 to 1.0 eV from a metal with trapped electrons, 0.2 ± 0.1 from a hydride's metal and 0.1 ± 0.2 from an O beside a vacancy. Beside a charged defect that was alone, with no free carriers, the shifts would be roughly 0.2 eV higher for each positive charge and lower for each negative one, which can be 100% of them, and that isn't added. The few drawn atoms leave the zero of the shifts with a hole unsure by about 0.04 eV, or 8% of a shift of 0.5 eV. In five defects' cells, a cutoff of 600 eV or four k-points moved r²SCAN's shifts by at most 0.01 eV, or 2% of their mean size. Between gases, such shifts were within about 5% of those of PySCF with all electrons, though each metal had only two or three gases. No larger cell was tried, and no second code has repeated a film.", "lab_check": "Against hydroxyls' measured O 1s shifts in eight crystalline hydroxides and oxyhydroxides, r²SCAN's were 14% (0.16 eV) off on average, mostly too small, which passes our bar of 25%. LAK's and HSE06's were 12% off. In amorphous InGaZnO₄, ZnGa₂O₄ and ZnAl₂O₄, seven separations of O 1s from a metal's line, less the same in that metal's own oxide, were 92% (0.23 eV) off in r²SCAN, which misses that bar, though the sources themselves scatter by 0.1 to 0.3 eV. The shifts of metal–metal bonds in GaSe and InSe had the right sign and were 33% too small, but are too few for a test. No shift at a vacancy or a hydride was checked.", "series": "XPS shifts: added H atoms in amorphous InGaZnO₄ of low density (5.53 g/cm³)", "cell": {"name": "cell 6, site 106, from a later search", "atoms_with_no_defect": "In24 Ga24 Zn24 O96", "side_Å": 13.27, "film's_density_g/cm³": 5.53}, "charge": "+1", "hydrogen_is": "a hydroxyl", "atoms_within_4_Å_of_the_defect_or_described_below,_by_their_numbers_in_this_cell,_xyz_in_Å": "H 168: 0.00 0.00 0.00; O 98: -0.84 0.40 0.26; O 155: 1.32 -2.07 -0.60; O 144: 0.62 -0.59 2.54; In 9: -2.44 -1.05 0.54; In 2: -0.83 1.11 2.40; O 115: 1.86 0.89 -1.95; In 0: 1.70 -1.96 1.49; Ga 36: -0.11 -2.82 -1.50; O 88: 3.15 -0.48 0.40; Ga 42: 3.01 1.16 -0.46; O 103: -1.76 -2.69 -0.71; In 1: 0.25 2.19 -2.50; O 157: -0.59 -1.76 -2.93; O 106: -2.56 -0.08 2.45; O 122: -3.35 -0.43 -1.23; O 135: -0.52 3.10 1.81; O 96: 2.55 2.63 0.51; O 138: -0.09 3.57 -1.04; Ga 30: 3.20 -1.86 -0.85", "about_this_form": ["The film doesn't go back once this defect is undone, so its changes include a lasting rearrangement."], "atoms": [{"line": "O 1s of atom 98", "is": "a hydroxyl's O", "neighbours_(and_how_many_O_each_metal_has)": "In at 2.18 Å (6 O), In at 2.25 Å (6 O); H at 0.967 Å", "from_the_defect_Å": 0.97, "in_the_perfect_film": "Ga at 1.90 Å (5 O), In at 2.06 Å (5 O), In at 2.18 Å (6 O)", "moved_from_there_Å": 2.31, "initial-state_shift_in_r²SCAN_eV": 0.31, "of_which_the_change_from_the_perfect_film_eV": 0.59, "shift_with_the_hole_eV": {"r²SCAN": 0.89, "LAK": 1.06, "HSE06": 0.91}}, {"line": "Ga 2p of atom 36", "is": "the most changed metal within 4 Å", "neighbours": "O at 1.84, 1.84, 1.84 and 1.85 Å; nearest metal Zn at 2.98 Å", "from_the_defect_Å": 3.2, "in_the_perfect_film": "O at 1.89, 1.90, 1.91, 2.00 and 2.01 Å; nearest metal Zn at 2.90 Å", "moved_from_there_Å": 0.09, "initial-state_shift_in_r²SCAN_eV": 0.05, "of_which_the_change_from_the_perfect_film_eV": 0.52, "shift_with_the_hole_eV": {"r²SCAN": 0.09, "LAK": 0.07, "HSE06": 0.09}}], "other_atoms_within_4_Å": {"columns": "the atom (and its neighbours), its distance from the defect in Å, its initial-state shift in r²SCAN, and the change in that from the perfect film, in eV", "rows": ["O 155 (InGa2, was InGa2Zn) 2.52 0.37 0.79", "O 144 (In2Ga) 2.68 0.01 0.05", "In 9 (6 O) 2.71 -0.09 -0.04", "In 2 (6 O, was 5 O) 2.77 0.10 -0.24", "O 115 (InGa2) 2.84 0.26 0.10", "In 0 (5 O) 3.00 0.60 0.21", "O 88 (InGa2) 3.21 0.10 -0.24", "Ga 42 (4 O) 3.26 0.20 -0.11", "O 103 (In2GaZn) 3.30 0.05 0.78", "In 1 (5 O) 3.33 -0.05 -0.01", "O 157 (Ga2Zn) 3.47 0.17 0.53", "O 106 (In2Ga) 3.54 -0.10 -0.41", "O 122 (In2Zn2) 3.59 -0.22 -0.04", "O 135 (In2Ga) 3.63 -0.20 -0.29", "O 96 (InGa2) 3.70 0.40 -0.08", "O 138 (In2Zn) 3.71 -0.34 -0.17", "Ga 30 (4 O) 3.80 0.50 0.42"]}, "initial-state_shifts_in_r²SCAN_of_the_cell's_95_O_other_than_a_hydroxyl's": {"mean_change_from_the_perfect_film_of_the_11_within_4_Å_eV": 0.09, "greatest_eV": {"here": 1.41, "at_the_same_sites_in_the_perfect_film": 0.86}, "number_over_+0.8_eV": {"here": 2, "at_the_same_sites_in_the_perfect_film": 1}}, "rough_addition_to_the_shifts_beside_the_defect_if_it_were_alone,_with_no_background_or_free_carriers,_as_a_point_charge_in_the_film's_calculated_static_permittivity_eV": 0.23, "mean_seconds_for_one_hole_on_16_vCPUs,_with_the_last_two_starting_from_r²SCAN's_orbitals": {"the start in PBEsol": 326, "r²SCAN": 570, "LAK": 676, "HSE06": 3200}, "run_times": ["r²SCAN ground state, with core levels and field gradients, in VASP, 2 runs (168 to 169 atoms): 674 to 847 s each on 16 vCPUs (AMD EPYC, Intel Xeon).", "single points with a core hole in r²SCAN, then LAK, then HSE06, in VASP, 2 runs (169 atoms): 4,636 to 4,911 s each on 16 vCPUs (AMD EPYC).", "LAK ground state, with core levels and field gradients, in VASP (169 atoms): 705 s on 16 vCPUs (Intel Xeon).", "HSE06 ground state, with core levels and field gradients, in VASP (169 atoms): 2,978 s on 16 vCPUs (Intel Xeon)."]}